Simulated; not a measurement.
{"formula": "AgBi2O4", "space_group": "P4/ncc", "property": "lattice thermal conductivity", "of": {"temperature_K": 600}, "method": {"name": "the phonons' Boltzmann equation with three-phonon, four-phonon and isotope scattering but none by spins, and wave-like tunnelling between branches, on forces from r²SCAN", "program": "The DFT code, phono3py 4.13 and FourPhonon 1.3, with our own scripts for the force constants", "known_error": "In our test of r²SCAN near 300 K on 7 crystals with such strongly damped phonons, it was typically a factor of 1.4 from the measured value, and mostly too low. None of those was a metal or a magnet, or held hydrogen."}, "notes": ["The crystal is taken as perfectly ordered, and any mixing of its elements on one kind of site, as in a solid solution, would usually lower the conductivity, and greatly if their masses differ widely.", "The conductivity is a mean over directions, for the perfect lattice as it is at 0 K, whether or not that survives to this temperature.", "The force constants were fitted to the forces in 50 randomly displaced supercells, with Born charges found by perturbation theory with PBEsol+U, on the crystal as relaxed in that, with a U of 5 eV on Ag.", "The forces are those of the antiferromagnetic state that was calculated, at 0 K. Heat that the spins carry is left out, and so is their scattering of phonons. That scattering would lower the lattice's part, above all where the spins are disordered. In our test at 300 K, MnF₂, MnO and MnTe, and NiO and Fe₂O₃ with a U, came out at 0.7 to 1.4 times their measured conductivities, but Cr₂O₃ at 3.4 times.", "The strongest bonds set the cubic forces' share, which says little of a loosely held atom.", "The carriers' medians are weighted by the heat that each mode carries, and that of the free path needn't be the product of the other two. These medians follow whichever modes still carry the heat, so more scattering can raise them.", "Branches are counted from the lowest at each wavevector.", "The phonons' mesh has 225 wavevectors, and a listed mode's share of the heat is that of all its equivalent wavevectors together. The modes nearest Γ also stand for the longer waves that the mesh misses, so their shares, and those of the lowest frequencies, depend on the mesh.", "Tunnelling between branches is in the conductivity, and is left out of the shares of the heat and of the medians.", "The heat capacity and the diffusivity too are the vibrations' alone.", "Wavevectors q are in the reciprocal axes of the conventional cell.", "The vibrations are calculated without spin–orbit coupling, which can shift them with such heavy atoms.", "The remaining notes are on the crystal's structure and ground state.", "r²SCAN can choose the wrong magnetic order, or give one to a crystal that really has none."], "caution": "Some of these results are doubtful; see the notes after them.", "structure": {"origin_choice": 2, "cell": {"a": 8.996, "c": 5.842}, "sites": [["Ag", "4c", 0.25, 0.25, 0.0754], ["Bi", "8f", 0.0757, 0.9243, 0.25], ["O", "16g", 0.0431, 0.1352, 0.0906]], "relaxed_in": "r²SCAN", "starting_structure": "a guess, made by putting other elements into another crystal's structure, and relaxing or resizing it with learned potentials"}, "values": {"conductivity_W_per_m_K": 2.0, "conductivity_by_axis_W_per_m_K": {"a": 1.8, "b": 1.8, "c": 2.4}, "isotopically_pure_conductivity_W_per_m_K": 2.0, "conductivity_in_100_nm_grains_W_per_m_K": 1.7, "conductivity_by_axis_within_one_100_nm_grain_W_per_m_K": {"a": 1.5, "b": 1.5, "c": 2.0}, "frequency_below_which_heat_is_carried_in_100_nm_grains_cm-1": {"50%": 37, "90%": 221}, "percent_of_heat_by_the_lowest_three_branches_in_100_nm_grains": 52, "lattice_thermal_diffusivity_mm2_per_s": 0.86, "isochoric_heat_capacity_MJ_per_m3_K": 2.35, "heat_carriers": {"median_free_path_nm": 16, "median_speed_km_per_s": 1.6, "median_lifetime_ps": 9.4, "percent_of_heat_capacity_that_carries_half_the_heat": 1.3}, "frequency_below_which_heat_is_carried_cm-1": {"50%": 32, "90%": 147}, "percent_of_heat_by_frequency_cm-1": {"0 to 50": 71, "50 to 100": 13, "100 to 150": 6, "150 to 200": 1, "200 to 250": 2, "250 to 300": 3, "over 300": 4}, "percent_of_heat_by_branch": {"1": 21, "2": 22, "3": 17, "4": 4, "5": 3, "6": 1, "7 to 84": 32}, "modes_that_carry_the_most_heat": [{"branch": 3, "at": "q = (1/5, 0, 1/9)", "equivalent_wavevectors": 8, "frequency_cm-1": 25, "speed_km_per_s": 2.6, "lifetime_ps": 22, "percent_of_heat": 4.4}, {"branch": 3, "at": "q = (1/5, 0, 0)", "equivalent_wavevectors": 4, "frequency_cm-1": 18, "speed_km_per_s": 2.5, "lifetime_ps": 31, "percent_of_heat": 3.6}, {"branch": 1, "at": "q = (2/5, 1/5, 1/9)", "equivalent_wavevectors": 16, "frequency_cm-1": 23, "speed_km_per_s": 2.4, "lifetime_ps": 14, "percent_of_heat": 3.5}, {"branch": 2, "at": "q = (1/5, 0, 1/9)", "equivalent_wavevectors": 8, "frequency_cm-1": 19, "speed_km_per_s": 2.1, "lifetime_ps": 24, "percent_of_heat": 3.2}, {"branch": 2, "at": "q = (2/5, 1/5, 0)", "equivalent_wavevectors": 8, "frequency_cm-1": 22, "speed_km_per_s": 2.8, "lifetime_ps": 14, "percent_of_heat": 2.7}, {"branch": 2, "at": "q = (1/5, 0, 0)", "equivalent_wavevectors": 4, "frequency_cm-1": 17, "speed_km_per_s": 2.2, "lifetime_ps": 27, "percent_of_heat": 2.4}, {"branch": 3, "at": "q = (0, 0, 1/9)", "equivalent_wavevectors": 2, "frequency_cm-1": 21, "speed_km_per_s": 3.2, "lifetime_ps": 30, "percent_of_heat": 2.4}, {"branch": 1, "at": "q = (2/5, 1/5, 2/9)", "equivalent_wavevectors": 16, "frequency_cm-1": 27, "speed_km_per_s": 2.2, "lifetime_ps": 10, "percent_of_heat": 2.2}], "heat_capacity_weighted_anharmonic_linewidth_percent_of_frequency": 6.4, "cubic_forces_at_classical_thermal_displacements_percent_of_harmonic": 26, "four_phonon_percent_of_heat_carrying_phonons_scattering": 14, "tunnelling_percent_of_conductivity": 19}, "ground_state": {"method": "r²SCAN", "program": "dft", "energy_above_hull_meV_per_atom": 20, "magnetic_order": "antiferromagnetic"}, "notes_on_the_results": {"notes": ["The conductivity would be 14% higher without four-phonon scattering, and 1% lower in the relaxation-time approximation.", "Our own correction for the longest sound waves, which phono3py's mesh samples poorly, gives 9% of the conductivity.", "The grains' walls are taken to scatter every phonon. The conductivity in grains includes 0.39 W/(m K) of tunnelling, which was calculated again with the walls' scattering added to the modes' widths. The values by axis within one grain include tunnelling.", "Tunnelling isn't calculated again for the mean values without four-phonon scattering and with one isotope of each element, but is held at 0.39 W/(m K).", "By the fitted force constants, the lowest optical mode at Γ is 33 cm⁻¹, moving the atoms mostly along c, with 87% of its kinetic energy on Bi and 13% on O; and the lowest mode of the waves that double the cell, at M, is 20 cm⁻¹, moving the atoms mostly perpendicular to c, with 62% of its kinetic energy on Bi, 27% on Ag and 11% on O. Under 40 cm⁻¹ the fit can be off by tens of cm⁻¹, and can hide a weak instability. A mode can be low because its atoms are heavy, so these shares needn't show which atom is held most loosely.", "At 600 K its phonons are strongly damped. Heat then also shifts their frequencies, which is left out, and can change the value by a third or more.", "A separate calculation of its harmonic spectrum, by frozen waves, found no imaginary mode at its own wavevectors.", "The remaining notes are on the crystal's structure and ground state.", "The ground state's band edges weren't searched for again with spin–orbit coupling, so its gap with that may be too wide.", "Without a U, the gap in r²SCAN of a compound with moments on an open d shell can be several times too narrow."]}, "run_times": {"this_property": ["Drawing of randomly displaced supercells: 2 s on 4 vCPUs (AMD EPYC).", "r²SCAN single point, 54 runs (spin-polarised): from 25 s (84 atoms, 6 k-points) to 5.8 min (140 atoms, 9 k-points) on 16 vCPUs, summing to 97 min.", "PBEsol+U single point, 3 runs (28 atoms, spin-polarised): from 22 s (24 k-points) to 2.4 min (90 k-points) on 4 vCPUs (Intel Xeon), summing to 3.6 min.", "PBEsol+U single point (28 atoms, 128 k-points, spin-polarised): 32 s on 16 vCPUs (Intel Xeon).", "PBEsol+U search for the lowest filling of the orbitals (28 atoms, 8 k-points, spin-polarised, light settings): 43 s on 4 vCPUs (Intel Xeon).", "PBEsol+U relaxation (28 atoms, 54 k-points, spin-polarised, 8 steps): 63 s on 16 vCPUs (Intel Xeon).", "PBEsol+U single point with band energies, 3 runs (28 atoms, 90 k-points, spin-polarised): from 23 s (bands at 18 k-points) to 52 s (bands at 23 k-points) on 16 vCPUs, summing to 1.8 min.", "PBEsol+U DFPT permittivity and Born charges with their ground state (28 atoms, 90 k-points, 360-point k-mesh for the field's response in a reduced basis, spin-polarised): 11 min on 32 vCPUs (Intel Xeon).", "phono3py and FourPhonon, phonon Boltzmann transport with three-phonon scattering and randomly sampled four-phonon processes, after a fit of force constants to given forces (28 atoms, 225 three-phonon q-points): 4.4 min on 16 vCPUs (AMD EPYC).", "Together these used 34 vCPU-hours."]}}